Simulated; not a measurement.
{"formula": "ZrCo2Cu", "space_group": "P4/mmm", "property": "magnetocrystalline anisotropy and orbital moments", "method": {"name": "r²SCAN with spin–orbit coupling, in the projected form, by second variation, summed by tetrahedra, without the spins' canting", "program": "dft", "known_error": "On 20 ferromagnetic metals in our tests, given their measured structures and orders, it had the measured easy direction for 16 and the anisotropy constant within a factor of two for 10, but another order can reverse its sign. r²SCAN has no unique form for spins that can tilt. On 60 random magnets with small cells, in the DFT code but with smearing, older PAW data and coarser k-meshes, the spin–orbit part in its multicollinear form, which we trust less, differed from the projected form's by a median of 21%, and had the other sign for 6."}, "notes": ["The anisotropy is for 0 K, and includes the dipolar energy. We haven't tested the orbital moments against measurements.", "The remaining notes are on the crystal's structure and ground state.", "r²SCAN puts the magnetic metals Cr, Fe and Co too low in energy beside many of their compounds, so one that has been made can seem unstable, most of all where that element is among its competing phases.", "r²SCAN can give a metal moments that are too large, or that the real one lacks, and can choose the wrong order."], "structure": {"cell": {"a": 3.847, "c": 3.528}, "sites": [["Zr", "1a", 0, 0, 0], ["Co", "2e", 0, 0.5, 0.5], ["Cu", "1c", 0.5, 0.5, 0]], "relaxed_in": "r²SCAN", "starting_structure": "a calculated one from the Alexandria database"}, "values": {"anisotropy_constant_MJ_per_m3": -0.37, "anisotropy_energy_meV_per_magnetic_atom": -0.06, "easy_plane_at_right_angles_to": "c", "direction_is_clear_of_the_k_point_error": true, "spin_magnetisation_T": 0.19, "orbital_moments_μB": {"spins along c": {"Zr": -0.005, "Co": 0.034}, "spins along a": {"Zr": -0.007, "Co": 0.042}}}, "ground_state": {"method": "r²SCAN", "program": "dft", "energy_above_hull_meV_per_atom": 194, "magnetic_order": "ferromagnetic"}, "notes_on_the_results": {"notes": ["Spin–orbit coupling is added to the collinear state by second variation. In r²SCAN the spin moments within atomic spheres are Zr −0.23, Co 0.76, Cu −0.04 μB.", "The spins lie in the plane at right angles to c. Along c they cost 0.060 meV per magnetic atom more, so K = −0.366 MJ/m³, to within about 0.028 from the k-points and how they are summed.", "In meV per magnetic atom, the energy along a less that along c is made of −0.051 from spin–orbit coupling in second variation with smearing, −0.005 from removing the smearing and −0.004 from the dipolar fields between the atoms (without a sample's shape). Half the change in each element's spin–orbit energy is Zr +0.003, Co −0.055, Cu +0.002. That splits what two elements cause together equally between them, and would add up to the first part if second order were exact.", "Orbital moments are means over a site's atoms, projected on orthogonalised (Löwdin) atomic orbitals, in second variation, and positive where parallel to the atom's spin.", "The anisotropy field 2|K|/M would be 4.9 T, but no field, magnetic hardness or energy product is given as a value where μ₀M is under 0.2 T.", "The dipolar part is summed over the spin density of the run without spin–orbit coupling. It leaves out each atom's field on itself, taking an atom to be all the points that lie nearest to it.", "In its projected form, r²SCAN sees the spin density only along the direction that is being tested, so a tilt of the spins away from that direction has no exchange field. Symmetry lets the spins cant when they lie along some of these directions. The projected form leaves out the energy of that canting, which can exceed the whole anisotropy, and reverse its sign.", "The finest k-mesh has 5,488 points. The directions' energies are summed on it by tetrahedra, which have no smearing but converge more slowly with the k-mesh. The density, the spin and orbital moments and the elements' shares have a Gaussian smearing of 0.1 eV. The PAW data and the cutoff, of 561 eV, are the defaults of the DFT code."]}, "run_times": {"this_property": ["r²SCAN single point (4 atoms, 686 k-points, spin-polarised): 12 s on 4 vCPUs (Intel Xeon).", "NumPy and SciPy, dipolar sum over the spin density: 2 s on 4 vCPUs (Intel Xeon).", "r²SCAN single point with force-theorem magnetic anisotropy, continued from the converged state (4 atoms, 686 k-points, 5,488-point k-mesh for the non-self-consistent bands, spin-polarised): 73 s on 4 vCPUs (Intel Xeon).", "Together these used 5.8 vCPU-minutes."]}}